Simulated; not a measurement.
{"material": "amorphous Ge₁₃Se₅₇S₃₀", "nominal_atomic_percent": {"Ge": 13.0, "S": 30.0, "Se": 57.0}, "how_its_cells_were_made": "A learned potential (a NEP) cooled 6 melts of about 100 atoms (starting temperature 1200 K) at 0.7 K/ps, under 0.3 GPa, and another, PET-MAD, annealed them. VASP, in r²SCAN+rVV10 without spin, then relaxed each glass's atoms and volume at 0 K. The melts were cooled under a load, which was chosen to bring six trial glasses near their measured densities. So fast a quench leaves more disorder than a real glass has, and the composition may really crystallise or unmix.", "cells": 6, "density": {"method": "The volume that VASP's r²SCAN+rVV10 gave after the learned potential's quench.", "known_error": "It was about 4% under the measured density in 32 chalcogenide glasses and films.", "g_per_cm3": 3.58}, "thermal_conductivity": {"method": "Calculated by the harmonic theory of Allen and Feldman, in r²SCAN+rVV10 without spin, by our plane-wave PAW DFT code. That relaxed each cell's atoms again at its volume, to 0.003 eV/Å, and found its force constants by perturbation theory, at 300 eV and Γ. They were interpolated to 4×4×4 wavevectors, with the long-ranged forces of the Born charges. A mode's diffusivity sums its couplings to the others by the heat flux, and we gave that sum's delta function a Gaussian's standard deviation of 0.43 to 0.45 meV, which is four spacings of the lower half of the modes. The modes have Bose–Einstein statistics, and the structure is frozen at every temperature. Anharmonicity, the long free paths of sound waves, any electrons' heat and a film's interfaces are left out.", "known_error": "It usually reads low, and it failed its check on changes. For about 35 chalcogenide glasses and films at room temperature, it gave a median of about 0.75 of the measured value, and 0.6 to 1.15 for eight in ten. Most bulk selenides read about 0.7, as did Ge₂Sb₂Te₅, the best-measured film, while one laboratory's films and two Te-rich glasses mostly read high. It followed the changes among bulk Ge–Ga–Se glasses, but among like tellurides it did worse than assuming none. Other temperatures are unchecked, and many such glasses soften or crystallise below 600 K.", "numerical_tests": "In tests on about ten chalcogenide cells, another k-point moved the value at 300 K by up to 4%, and the recommended 500 eV by about 1% at most. Leaving out the Born charges' forces lowered it by 2 to 6%. VASP's force constants, with our own sum, gave 7% more in one cell. Twice the atoms moved GeSe₂'s by −1 ± 3%.", "at_300_k_w_per_m_k": 0.126, "its_standard_error_over_the_cells": 0.003, "by_cell_at_300_k_w_per_m_k": {"1": 0.133, "2": 0.118, "3": 0.135, "4": 0.12, "5": 0.131, "6": 0.118}, "thermal_diffusivity_at_300_k_mm2_per_s": 0.0975, "by_temperature_w_per_m_k": {"100 K": 0.115, "150 K": 0.121, "200 K": 0.124, "250 K": 0.125, "300 K": 0.126, "400 K": 0.127, "500 K": 0.127, "600 K": 0.127}}, "minimum_thermal_conductivity": {"method": "Cahill and Pohl's formula, for comparison, with the speeds of sound from Voigt's averages of VASP's r²SCAN+rVV10 elastic constants. For those a learned potential proposed how the ions follow a strain.", "known_error": "It reads high. For about 35 chalcogenides, the value at 300 K was a median 1.3 times the measured one, and 1.1 to 2.1 for eight in ten. Such cells' Young's moduli average about 14% under the measured ones, so the speeds are probably a little low.", "longitudinal_and_transverse_speeds_km_per_s": [2.1, 1.12], "at_300_k_w_per_m_k": 0.25, "at_high_temperature_w_per_m_k": 0.25}, "thermodynamics": {"method": "Our harmonic sums over the same r²SCAN+rVV10 modes of our DFT code, at constant volume.", "known_error": "They weren't checked against measurements. They leave out anharmonicity, expansion, the glass transition and the configurational entropy.", "heat_capacity_j_per_g_k": {"100 K": 0.246, "150 K": 0.3, "200 K": 0.331, "250 K": 0.349, "300 K": 0.36, "400 K": 0.372, "500 K": 0.378, "600 K": 0.381}, "vibrational_entropy_at_300_k_j_per_k_and_mole_of_atoms": 39.0, "zero_point_energy_mev_per_atom": 31.9}, "vibrations": {"method": "Our sums over the same harmonic r²SCAN+rVV10 modes and Allen–Feldman diffusivities of our DFT code, with the cells pooled. A participation ratio is 1 where all atoms share a mode's energy equally.", "known_error": "They weren't checked against measurements. In four cells of various glasses, VASP's wavenumbers agreed within about 5 cm⁻¹ (root mean square). So small a cell describes the lowest band poorly, and overstates a localised mode's participation ratio.", "columns": ["per cent of the modes", "their mean diffusivity in mm²/s", "per cent of the conductivity at 300 K", "their mean participation ratio at Γ", "per cent of the infrared intensity at Γ, by the Born charges of every cell"], "by_wavenumber_per_cm": {"0 to 50": [17.3, 0.27, 51.7, 0.41, 1.1], "50 to 100": [21.4, 0.138, 32.4, 0.4, 3.3], "100 to 150": [15.5, 0.065, 10.8, 0.28, 5.0], "150 to 200": [7.7, 0.018, 1.5, 0.12, 4.9], "200 to 250": [9.0, 0.011, 1.0, 0.08, 9.5], "250 to 300": [9.9, 0.01, 1.0, 0.07, 18.2], "300 to 350": [6.9, 0.01, 0.6, 0.05, 21.7], "350 to 400": [9.0, 0.013, 1.0, 0.06, 29.0], "400 to 450": [2.5, 0.003, 0.1, 0.04, 6.6], "450 to 500": [0.7, 0.0, 0.0, 0.03, 0.6], "500 to 550": [0.1, 0.0, 0.0, 0.02, 0.1]}}, "dielectric_response": {"method": "Perturbation theory in r²SCAN+rVV10 by our DFT code, on one shifted k-point, with the ions' part from the harmonic modes at Γ. One soft mode can dominate that part in a cell, so these are medians over every cell.", "known_error": "These weren't checked against measurements, and defect levels in a quenched cell's gap can inflate them. In 99 chalcogenide cells the electronic constant was a median 6% above that of a method in VASP, and the static one 9%. In cell 3, the program warned that the k-points may be too few for this response.", "electronic_dielectric_constant": 5.89, "static_dielectric_constant": 7.21, "mean_born_charges_e": {"Ge": 2.42, "S": -0.68, "Se": -0.19}}, "run_times": ["r²SCAN+rVV10 relaxation, perturbation theory with a field and Allen–Feldman sums in our DFT code, 6 runs (100 atoms): 798 to 1,125 s each on 16 vCPUs (AMD EPYC)."]}